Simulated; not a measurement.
{"formula": "Pb5S2I6", "space_group": "C2/m", "property": "the band gap in LAK, TASK, mTASK or HLE17, semilocal stand-ins for a hybrid", "method": {"name": "a meta-GGA made for gaps, starting from the crystal as relaxed in r²SCAN+rVV10", "program": "VASP 6.6.1", "settings": {"functional": "LAK"}, "run_in": "LAK", "in_general": "Each meta-GGA is self-consistent on the ground state's structure and magnetic order, without spin–orbit coupling. Against measured gaps, our mean signed errors for s–p semiconductors and for insulators over 4.5 eV were: TASK +0.1 and −0.5 eV, mTASK +0.4 and +0.5, LAK −0.2 and −2.4, HLE17 −0.3 and −1.7, and r²SCAN −0.6 and −2.5. All were low for oxides with empty d shells, and TASK averaged −0.7 in oxides and fluorides. VASP gives the levels, and our own scripts find the band edges. Any check in GPAW calls Libxc through a wrapper of our own for LAK and HLE17, and makes some of its PAW files afresh."}, "structure": {"cell": {"a": 14.4, "b": 4.451, "c": 14.642, "beta": 98.04}, "sites": [["Pb", "2a", 0, 0, 0], ["Pb", "4i", 0.127, 0, 0.4637], ["Pb", "4i", 0.216, 0, 0.7606], ["S", "4i", 0.281, 0, 0.5951], ["I", "4i", 0.1193, 0, 0.2036], ["I", "4i", 0.3633, 0, 0.0645], ["I", "4i", 0.4268, 0, 0.3557]], "relaxed_in": "r²SCAN+rVV10", "starting_structure": "a measured one from the Crystallography Open Database"}, "values": {"band_gap_in_LAK_in_eV": 2.34, "excess_of_the_least_direct_gap_over_the_band_gap_in_LAK_in_eV": 0}, "notes_on_the_results": {"notes": ["Band gap in LAK, by VASP, on the structure that r²SCAN+rVV10 gave: 2.34 eV, direct, at the zone-boundary point k = (1, 0, 0). Here k is in the reciprocal axes of the conventional cell.", "Band gap in r²SCAN+rVV10 itself, by our DFT code in the ground state: 2.09 eV, direct, at the zone-boundary point k = (1, 0, 0)."]}, "run_times": {"this_calculation": ["VASP, LAK ground state and band-edge search (13 atoms, 24 k-points): 10 min on 16 vCPUs (AMD EPYC)."]}}